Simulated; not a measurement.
{"formula": "Re4Si7", "space_group": "Cm", "property": "relaxed structure and ground state", "method": {"name": "HSEsol", "program": "dft", "in_general": "The crystal is relaxed with density functional theory in a plane-wave PAW code, using HSEsol, a hybrid of PBEsol with a quarter of exact exchange at short range, with spin. DFT starts from a learned potential's guess (PET-MAD or PET-OMat) where that lies near the starting structure, and from the starting structure too where the guess goes far. A few collinear magnetic orders are tried wherever a moment survives, and the relaxation keeps the starting symmetry unless such an order lowers it. All this is at 0 K, for perfectly ordered crystals, without zero-point energy, spin–orbit coupling, a Hubbard U or long-range dispersion forces. Here r²SCAN relaxes each crystal first and searches its magnetic orders. HSEsol then relaxes it again on a coarser k-mesh, and its energy is corrected to the usual mesh by the change that r²SCAN shows between the two. In HSE06, where we tested it, that leaves an error of about 2 meV per atom in an insulator, and up to 20 in a metal. Where both functionals give a crystal no moments and a gap of over 0.15 eV, and r²SCAN shows that the coarser mesh displaces its structure, that is corrected in the same way.", "caveats": ["HSEsol keeps HSE06's screening length, which HSE06's authors chose partly by its agreement with 13 solids' measured band gaps, and this crystal may have been among them.", "The semiconductor called ReSi₂ lacks an eighth of that Si. This is Re₄Si₇, with those vacancies ordered."]}, "values": {"volume_Å3_per_atom": 13.37, "density_g_per_cm3": 10.63, "formation_energy_eV_per_atom": -0.579, "band_gap_eV": 0.35, "least_direct_gap_eV": 0.62, "magnetic_order": "none"}, "structure": {"cell": {"a": 22.981, "b": 3.111, "c": 8.24, "beta": 92.79}, "sites": [["Re", "2a", 0, 0, 0], ["Re", "2a", 0.1163, 0, 0.8596], ["Re", "2a", 0.2458, 0, 0.7403], ["Re", "2a", 0.3712, 0, 0.6074], ["Re", "2a", 0.4971, 0, 0.4791], ["Re", "2a", 0.622, 0, 0.369], ["Re", "2a", 0.7459, 0, 0.2569], ["Re", "2a", 0.8704, 0, 0.1148], ["Si", "2a", 0.0379, 0, 0.2847], ["Si", "2a", 0.0779, 0, 0.5741], ["Si", "2a", 0.1739, 0, 0.1265], ["Si", "2a", 0.2032, 0, 0.45], ["Si", "2a", 0.3284, 0, 0.3121], ["Si", "2a", 0.3429, 0, 0.8919], ["Si", "2a", 0.4523, 0, 0.1839], ["Si", "2a", 0.5307, 0, 0.7799], ["Si", "2a", 0.5823, 0, 0.0729], ["Si", "2a", 0.6639, 0, 0.6781], ["Si", "2a", 0.7605, 0, 0.9711], ["Si", "2a", 0.7896, 0, 0.5465], ["Si", "2a", 0.9156, 0, 0.4157], ["Si", "2a", 0.9259, 0, 0.788]], "relaxed_in": "HSEsol", "starting_structure": "a calculated one from the Materials Project", "before_relaxation": {"space_group": "Cm", "cell": {"a": 23.299, "b": 3.159, "c": 8.344, "beta": 92.85}, "sites": [["Re", "2a", 0, 0, 0], ["Re", "2a", 0.1162, 0, 0.8603], ["Re", "2a", 0.2461, 0, 0.7404], ["Re", "2a", 0.3714, 0, 0.6063], ["Re", "2a", 0.4967, 0, 0.479], ["Re", "2a", 0.6219, 0, 0.3702], ["Re", "2a", 0.746, 0, 0.2569], ["Re", "2a", 0.8705, 0, 0.114], ["Si", "2a", 0.0378, 0, 0.2848], ["Si", "2a", 0.0777, 0, 0.5751], ["Si", "2a", 0.1742, 0, 0.1253], ["Si", "2a", 0.2032, 0, 0.4507], ["Si", "2a", 0.3285, 0, 0.3119], ["Si", "2a", 0.3433, 0, 0.8905], ["Si", "2a", 0.4525, 0, 0.1844], ["Si", "2a", 0.5306, 0, 0.7798], ["Si", "2a", 0.5824, 0, 0.0745], ["Si", "2a", 0.6639, 0, 0.6784], ["Si", "2a", 0.7619, 0, 0.9712], ["Si", "2a", 0.7896, 0, 0.5455], ["Si", "2a", 0.9153, 0, 0.4139], ["Si", "2a", 0.9261, 0, 0.7871]]}}, "notes_on_the_results": {"notes": ["Relaxed Re₄Si₇: space group Cm, 22 atoms in the primitive cell, 13.37 Å³ per atom, 10.63 g/cm³", "Neighbours: Re1, Re3, Re4 and Re7 have 8 Si at 2.38 to 2.58 Å and 4 Re at 2.96 to 3.18 Å. Re2 and Re5 have 8 Si at 2.45 to 2.59 Å and 4 Re at 2.96 to 3.18 Å. Re6 has 10 Si at 2.49 to 2.84 Å and 4 Re (1 at 3.04, 1 at 3.05 and 2 at 3.11 Å). Re8 has 9 Si at 2.47 to 3.04 Å and 4 Re (2 at 3.11, 1 at 3.14 and 1 at 3.17 Å). Si1, Si4 and Si9 have 5 Re at 2.45 to 2.56 Å and 5 Si at 2.51 to 2.72 Å. Si2 has 5 Re (1 at 2.47, 2 at 2.52 and 2 at 2.54 Å) and 5 Si (1 at 2.51, 2 at 2.58 and 2 at 2.63 Å). Si3 has 5 Re (2 at 2.48, 1 at 2.51 and 2 at 2.84 Å) and 5 Si (2 at 2.64, 1 at 2.72 and 2 at 2.88 Å). Si5, Si7, Si10, Si12 and Si13 have 5 Re at 2.45 to 2.68 Å and 4 Si at 2.61 to 2.67 Å. Si6 has 4 Re (1 at 2.46, 2 at 2.47 and 1 at 2.50 Å) and 4 Si (2 at 2.56 and 2 at 2.64 Å). Si8 has 5 Re (2 at 2.52, 1 at 2.56 and 2 at 2.57 Å) and 5 Si (2 at 2.58, 1 at 2.64 and 2 at 2.87 Å). Si11 has 4 Re (1 at 2.40, 2 at 2.47 and 1 at 2.74 Å) and 4 Si (2 at 2.56 and 2 at 2.88 Å). Si14 has 4 Re (1 at 2.38, 2 at 2.46 and 1 at 3.04 Å) and 4 Si (2 at 2.64 and 2 at 2.87 Å).", "Formation energy: −0.579 eV per atom, from hcp Re (space group P6_3/mmc) and Si (space group Fd-3m).", "Magnetism: no moments. No lower state with moments came from a search in r²SCAN, or from a start with high spins in HSEsol.", "r²SCAN had relaxed the crystal to 13.68 Å³ per atom.", "Band gap (HSEsol): 0.35 eV, indirect, from the zone-boundary point k = (1, 0, 0) to a point near k = (0.99, 0.16, 0). The least direct gap is 0.62 eV, at the zone-boundary point k = (1, 0, 0). Here k is in the reciprocal axes of the conventional cell. On this structure r²SCAN has no gap."]}, "run_times": {"this_calculation": ["The learned potential PET-MAD, first guess at the structure, which DFT may not use (22 atoms): 14 s on 4 vCPUs (AMD EPYC).", "r²SCAN single point, 6 runs (22 atoms): from 15 s (40 k-points, spin-polarised) to 38 s (400 k-points) on 16 vCPUs, summing to 2.5 min.", "r²SCAN single point (22 atoms, 45 k-points): 19 s on 4 vCPUs (Intel Xeon).", "r²SCAN relaxation (22 atoms, 144 k-points, 6 steps): 36 s on 16 vCPUs (Intel Xeon).", "HSEsol single point, 3 runs (22 atoms, 45 k-points): from 10 min to 18 min (spin-polarised) on 16 vCPUs (Intel Xeon), summing to 38 min.", "HSEsol relaxation (22 atoms, 45 k-points, 7 steps): 2.2 h on 16 vCPUs (AMD EPYC).", "r²SCAN single point with band energies, 3 runs (22 atoms, 225 k-points): from 15 s (bands at 15 k-points) to 92 s (bands at 301 k-points) on 16 vCPUs, summing to 2.1 min.", "HSEsol single point with band energies, 2 runs (22 atoms, 80 k-points): 4.2 min (bands at 4 k-points) and 12 min (bands at 5 k-points) on 16 vCPUs (AMD EPYC).", "Together these used 51 vCPU-hours."]}}